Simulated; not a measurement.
{"guest": "I", "face": "C54-TiSi₂(131)", "about": "I in place of Ti, from the face inwards. That bears on whether it gathers at the face of a growing film of TiSi2, or is buried in it. The face was cut from the crystal with a = 4.81, b = 8.27, c = 8.54 Å, with Si and Ti outermost.", "method": "Plane-wave PAW DFT in VASP 6.6.1, with its usual datasets at 450 eV. rev-vdW-DF2 made the structures, from the proposals of the learned potential PET-MAD. RPBE, BEEF-vdW and r²SCAN+rVV10 are single points on those, with all lengths scaled to each one's own lattice. The face is an ideal one, in a small cell with no other defect, and energies are electronic unless they say otherwise. The slab is Ti20Si40, 9.8 Å thick with its lowest 18 atoms held, in a cell of 0.74 nm² by 23.3 Å. Its k-mesh is 3×2 shifted for structures and 4×4 shifted for energies, which are extrapolated from a Gaussian smearing of 0.2 eV, and have a dipole correction. The slab's runs have no spin, and each state was tested for a magnet from one start in rev-vdW-DF2. Against rev-vdW-DF2's, lengths are +0.7% in RPBE, -0.1% in BEEF-vdW, -0.4% in r²SCAN+rVV10. The guest is counted from HI less ½ H2, in the gas, and the atom that it replaces from solid Ti, which needn't be in equilibrium with this compound.", "search": "One Ti atom was replaced in each of 4 of its planes. At each site, PET-MAD relaxed 32 starts up to 1.5 Å off the site, and DFT the lowest one or two that stayed within 2.4 Å of it and left the other atoms on theirs. Any structure in which whole planes of the film had slid was set aside, even if lower, since these values are for the unfaulted film. The guest may be lower between the atoms, on top of the face, or where a neighbour has filled the site, none of which is sought here, and nor is any barrier.", "known_errors": ["Our check against measurements, mostly quoted ones, had only lone atoms in pure metals, with no halogen and only two on a lattice site. It added the interstitials' zero-point energies. For the deepest H's energy against the enthalpy of solution in the bulk, in 14 cases (H), rev-vdW-DF2 was off by a mean 0.11 eV (24% of their mean size), and by 21% in the changes between them, which met our mark. The first figure is 42% in RPBE, 52% in BEEF-vdW and 23% in r²SCAN+rVV10. For the face's state against the deepest, beside the enthalpy of segregation, in 15 cases (C, S, Si and H), rev-vdW-DF2 was off by a mean 0.29 eV (23% of their mean size), and by 56% in the changes between them, which missed our mark. The first figure is 25% in RPBE, 25% in BEEF-vdW and 30% in r²SCAN+rVV10. Those on a lattice site were off by 0.70 eV (50%) and 0.75 eV (79%), against measurements that we had marked beforehand as weak.", "In random samples, the differences between a case's states and tops moved by a mean 0.01 eV (1% of their mean size) and at most 0.10 eV, in 174 cases, with two more k-points each way in rev-vdW-DF2. Lone atoms' formation energies then moved by a mean 0.01 eV (1% of their mean size) and at most 0.14 eV, in 171 cases. The Bader charges' grid wasn't tested.", "Our DFT code, a second code with its own datasets, differed on the energies between states and tops by a mean 0.02 eV (1% of their mean size) and at most 0.14 eV, in 122 cases, and in r²SCAN+rVV10 by a mean 0.02 eV (1% of their mean size) and at most 0.15 eV, in 122 cases. It didn't repeat the formation energies.", "On lattice sites, a larger slab moved those differences in rev-vdW-DF2 by a mean 0.11 eV (13% of their mean size) and at most 0.53 eV, in 18 cases, and the formation energies by a mean 0.09 eV (5% of their mean size) and at most 0.59 eV, in 20 cases.", "Between the atoms, a larger slab moved those differences in rev-vdW-DF2 by a mean 0.08 eV (4% of their mean size) and at most 0.37 eV, in 9 cases, and the formation energies by a mean 0.05 eV (4% of their mean size) and at most 0.20 eV, in 9 cases.", "With three times the starts, on the same potential, 1 of 119 states and 1 of 15 tops were new or over 0.05 eV lower."], "sites": [{"site_under_the_outermost_atoms_Å": 0.0, "the_guest_lies": "beside or over the vacancy, rather than in it", "formation_energy_eV": {"rev-vdW-DF2": 0.04, "RPBE": 0.64, "BEEF-vdW": 0.3, "r²SCAN+rVV10": 0.3, "range": "0.60 eV, 188% of their mean size", "signs": "agree"}, "energy_over_that_at_4.6_Å_eV": {"rev-vdW-DF2": -6.0, "RPBE": -6.05, "BEEF-vdW": -6.33, "r²SCAN+rVV10": -6.52, "range": "0.52 eV, 8% of their mean size", "signs": "agree"}, "in_rev-vdW-DF2": {"move_off_the_site_Å": 2.27, "height_over_the_clean_face's_outermost_atoms_Å": 1.73, "nearest_neighbours_Å": {"Si": [2.8, 3.36], "Ti": [2.95]}, "bader_charge_e": -0.41, "largest_move_of_a_film_atom_Å": 0.19, "it_and_its_neighbours_Å": "I 0.00 0.00 1.73; Si 1.04 1.09 -0.63; Ti -1.63 1.04 -0.51; Si -2.60 -1.22 -0.03"}}, {"site_under_the_outermost_atoms_Å": 0.6, "outcome": "No minimum was found with the guest on that site. DFT's starts ended 2 with the guest over 2.4 Å from the site."}, {"site_under_the_outermost_atoms_Å": 2.8, "the_guest_lies": "beside or over the vacancy, rather than in it", "formation_energy_eV": {"rev-vdW-DF2": 5.52, "RPBE": 6.21, "BEEF-vdW": 6.15, "r²SCAN+rVV10": 6.23, "range": "0.71 eV, 12% of their mean size", "signs": "agree"}, "energy_over_that_at_4.6_Å_eV": {"rev-vdW-DF2": -0.52, "RPBE": -0.48, "BEEF-vdW": -0.49, "r²SCAN+rVV10": -0.6, "range": "0.12 eV, 23% of their mean size", "signs": "agree"}, "in_rev-vdW-DF2": {"move_off_the_site_Å": 0.92, "height_over_the_clean_face's_outermost_atoms_Å": -2.03, "nearest_neighbours_Å": {"Si": [2.62, 2.64, 2.96, 3.05, 3.07, 3.09], "Ti": [2.66]}, "bader_charge_e": -0.41, "largest_move_of_a_film_atom_Å": 1.24, "it_and_its_neighbours_Å": "I 0.00 0.00 -2.03; Si 1.77 1.88 -1.54; Si -1.73 1.95 -2.44; Ti 0.10 1.09 0.40; Si -0.69 -2.86 -2.34; Si 2.88 -0.49 -2.88; Si -2.90 -0.45 -2.93; Si 1.79 -1.16 0.22"}}, {"site_under_the_outermost_atoms_Å": 4.6, "the_guest_lies": "in the site", "formation_energy_eV": {"rev-vdW-DF2": 6.04, "RPBE": 6.7, "BEEF-vdW": 6.63, "r²SCAN+rVV10": 6.82, "range": "0.78 eV, 12% of their mean size", "signs": "agree"}, "in_rev-vdW-DF2": {"move_off_the_site_Å": 0.58, "height_over_the_clean_face's_outermost_atoms_Å": -4.57, "nearest_neighbours_Å": {"Si": [2.54, 2.56, 2.97, 3.01, 3.04, 3.06, 3.07], "Ti": [2.84, 3.0]}, "bader_charge_e": -0.46, "largest_move_of_a_film_atom_Å": 0.58, "it_and_its_neighbours_Å": "I 0.00 0.00 -4.57; Si 1.70 -1.86 -4.91; Si -1.73 -1.68 -5.43; Ti 0.04 -2.13 -2.69; Si 2.89 0.67 -4.48; Ti -0.07 -0.84 -7.45; Si -2.93 0.68 -4.51; Si -1.54 -0.22 -1.96; Si -0.71 2.39 -2.81; Si 0.59 2.95 -5.16"}}], "doubts": ["Some of these results are doubtful; see the notes after them."], "notes_on_the_results": {"doubts": ["The state at 0.0 Å isn't the lowest that was found. A structure with the guest over 2.4 Å from the site lies 0.53 eV lower, in rev-vdW-DF2 on the structures' mesh, and such structures weren't sought for themselves.", "The state at 2.8 Å has one of the film's atoms 1.2 Å off its site, so its energy includes that rearrangement.", "The state at 2.8 Å isn't the lowest that was found. A structure with one of the film's atoms moved by over 1.5 Å lies 3.47 eV lower, in rev-vdW-DF2 on the structures' mesh, and such structures weren't sought for themselves.", "The state at 4.6 Å isn't the lowest that was found. A structure with one of the film's atoms moved by over 1.5 Å lies 0.68 eV lower, in rev-vdW-DF2 on the structures' mesh, and such structures weren't sought for themselves."]}, "run_times": ["rev-vdW-DF2 single points on a crystal at several volumes in VASP, 2 runs (2 to 6 atoms): 539 to 784 s each on 16 vCPUs (AMD EPYC).", "RPBE single points on a crystal at several volumes in VASP, 2 runs (2 to 6 atoms): 63 to 281 s each on 16 vCPUs (AMD EPYC).", "BEEF-vdW single points on a crystal at several volumes in VASP, 2 runs (2 to 6 atoms): 542 to 917 s each on 16 vCPUs (AMD EPYC).", "r²SCAN+rVV10 single points on a crystal at several volumes in VASP, 2 runs (2 to 6 atoms): 160 to 1,004 s each on 16 vCPUs (AMD EPYC).", "a search with the learned potential PET-MAD, 5 runs (60 atoms): 58 to 152 s each on 16 vCPUs (AMD EPYC, Intel Xeon).", "rev-vdW-DF2 relaxation of a slab in VASP, with the learned potential PET-MAD choosing the steps, 12 runs (60 atoms): 886 to 3,475 s each on 16 vCPUs (AMD EPYC, Intel Xeon).", "rev-vdW-DF2 single point on a slab in VASP, with Bader's charges by critic2, 9 runs (60 atoms): 597 to 1,887 s each on 16 vCPUs (AMD EPYC, Intel Xeon).", "RPBE, BEEF-vdW and r²SCAN+rVV10 single points on a slab in VASP, 4 runs (60 atoms): 2,307 to 4,462 s each on 16 vCPUs (AMD EPYC).", "rev-vdW-DF2 test for spin in VASP, 4 runs (60 atoms): 1,260 to 2,255 s each on 16 vCPUs (AMD EPYC, Intel Xeon).", "rev-vdW-DF2 relaxation of a molecule, and its single points in four functionals, in VASP, 2 runs (2 atoms): 132 to 291 s each on 16 vCPUs (AMD EPYC, Intel Xeon)."]}